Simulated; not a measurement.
{"formula": "Ba2BePaS5", "space_group": "P2_1", "property": "orbital make-up of the electronic states", "method": {"name": "r²SCAN+rVV10, with Löwdin's projections of the states", "program": "our DFT code", "known_error": "In our tests on 61 crystals, our DFT code and VASP agreed within 0.05 eV on a centre and 1 point on a share nine times in ten, but another choice of orbitals often changes a share by 10 to 60% of itself, and typically moves a centre by 0.1 eV, or by 0.3 for an early metal's d and 0.7 for a metal's p."}, "notes": ["Our DFT code projects the states on free atoms' orbitals, made orthogonal by Löwdin's method, and our own script averages over energy, so counts and shares are approximate.", "A shell's centre is the mean energy of the middle 80% of its filled states, over all its element's atoms, and its marks are the means around their 10% and 90% points. Its count includes its share of the bonds, so a formally empty shell has one too.", "Energies are from the valence-band top, and states are counted down to −12 eV, or −17 for Ba 5p, Pa 6d and S 3p. A shell may have gaps between its marks, so its centre is a mean and needn't be a level. Weight in a distant band can pull a mark far out, and the centre too.", "In reality the 5f states of Pa are much changed by spin–orbit coupling and by correlation, which are left out, so their figures are only a rough guide.", "The shares of the highest filled and the lowest empty state are means over any states that are degenerate with them. Those within 0.3 eV can differ, since a flatter band nearby can outweigh that state.", "The rest of the states lies in shells that aren't named, such as most elements' outer s, or in no orbital, as between the atoms. Most metals' empty p shells aren't projected on, so their neighbours' counts and shares take in part of that weight.", "The empty d shell of Ba is projected on for the shares, and not for the counts.", "The d shells of Ba and Pa are wide enough to take in part of the neighbours' states, so their weight in the filled states can be too high.", "These states are calculated without spin–orbit coupling, which would split Ba 5p.", "The remaining notes are on the crystal's structure and ground state.", "Few compounds of Pa have been made, so a missing competing phase is likelier than usual.", "A partly filled 5f shell has several states in r²SCAN, and a calculation can end in one that is up to 0.1 eV per atom above the lowest, with another gap and another ranking of the magnetic orders. An order of the 5f electrons can distort a crystal far more here than it really does: in our tests it strained a cubic one by 3.5%.", "r²SCAN puts the filled 5f levels of protactinium too high and the empty ones too low, so the real gap may be much wider than r²SCAN's.", "The ground state's band edges weren't searched for again with spin–orbit coupling, so its gap with that may be too wide. The ground state's two gaps alone don't show whether spin–orbit coupling has inverted the bands.", "With spin–orbit coupling a gap in r²SCAN+rVV10 is usually too narrow, unless the bands are inverted, so it needn't be nearer the real one than the gap without.", "r²SCAN+rVV10 can choose the wrong magnetic order, or give one to a crystal that really has none."], "caution": "The crystal's structure or ground state is in some doubt; see the notes after the results.", "values": {"filled_shells": {"Ba 5p": {"electrons_per_atom": 6.0, "centre_eV": -13.5, "lower_mark_eV": -14.3, "upper_mark_eV": -12.3}, "Pa 6d": {"electrons_per_atom": 2.4, "centre_eV": null, "lower_mark_eV": null, "upper_mark_eV": -3.1}, "Pa 5f": {"electrons_per_atom": 1.8, "centre_eV": -1.29, "lower_mark_eV": -3.6, "upper_mark_eV": 0.0}, "S 3p": {"electrons_per_atom": 4.9, "centre_eV": -3.4, "lower_mark_eV": -5.0, "upper_mark_eV": -2.2}}, "shares_within_0.3_eV_of_the_valence_band_top_percent": {"Pa 5f": 97, "S 3p": 1, "Ba 5d": 1, "Pa 6d": 1, "the rest": 1}, "shares_within_0.3_eV_of_the_conduction_band_bottom_percent": {"Pa 6d": 39, "Pa 5f": 24, "Ba 5d": 22, "S 3p": 7, "the rest": 8}, "shares_of_the_highest_filled_state_percent": {"Pa 5f": 97, "S 3p": 1, "Ba 5d": 1, "Pa 6d": 1, "the rest": 1}, "shares_of_the_lowest_empty_state_percent": {"Pa 6d": 44, "Ba 5d": 39, "S 3p": 6, "Pa 5f": 2, "the rest": 10}}, "structure": {"cell": {"a": 8.332, "b": 12.941, "c": 8.918, "beta": 103.29}, "sites": [["Ba", "2a", 0.0583, 0, 0.2376], ["Ba", "2a", 0.0595, 0.3458, 0.2232], ["Ba", "2a", 0.434, 0.8414, 0.7678], ["Ba", "2a", 0.4413, 0.4966, 0.7517], ["Be", "2a", 0.2227, 0.0734, 0.8881], ["Be", "2a", 0.3421, 0.5589, 0.1206], ["Pa", "2a", 0.0872, 0.685, 0.3705], ["Pa", "2a", 0.4037, 0.1871, 0.6184], ["S", "2a", 0.0264, 0.1652, 0.9326], ["S", "2a", 0.1522, 0.3268, 0.6014], ["S", "2a", 0.1623, 0.0399, 0.6348], ["S", "2a", 0.1677, 0.6712, 0.6777], ["S", "2a", 0.2511, 0.9341, 0.9989], ["S", "2a", 0.2607, 0.4349, 0.999], ["S", "2a", 0.3314, 0.1732, 0.3164], ["S", "2a", 0.3446, 0.541, 0.3561], ["S", "2a", 0.3452, 0.8236, 0.3905], ["S", "2a", 0.4767, 0.1548, 0.9303]], "relaxed_in": "r²SCAN+rVV10", "starting_structure": "a calculated one from the Alexandria database"}, "ground_state": {"method": "r²SCAN+rVV10", "program": "our DFT code", "energy_above_hull_meV_per_atom": 45, "magnetic_order": "antiferromagnetic"}, "notes_on_the_results": {"notes": ["Part of Pa 6d lies far down, among the s bands, which pull its lower mark down to −13.6 eV, and can pull its centre too, which comes out at −5.67 eV, so neither is given as a value.", "The highest energy at which Ba 5p holds most of the states is −13.16 eV, and the next band begins 0.15 eV above that.", "The remaining notes are on the crystal's structure and ground state.", "The crystal's relaxation began in space group Cmc2_1 with 18 atoms in the primitive cell, and didn't keep that symmetry.", "The ground state's moments on protactinium are the spins alone, without the orbital moments that spin–orbit coupling brings. The real moments on protactinium, and their order, may be quite different, or they may vanish.", "Against the structure on which the magnetic orders were first compared, the lowest one's relaxation strains the crystal by up to 3.6% and shifts atoms by up to 0.52 Å."]}, "run_times": {"this_property": ["Our DFT code, r²SCAN+rVV10 single point with density of states, with its SCF unconverged, 2 runs (72 atoms, 3×3×3 k-mesh, 6×6×6 k-mesh for the density of states, spin-polarised): 40 to 48 min each on 16 vCPUs (Intel Xeon).", "Our DFT code, r²SCAN+rVV10 single point with density of states, 2 runs (72 atoms, 3×3×3 k-mesh, 6×6×6 k-mesh for the density of states, spin-polarised): 2.0 to 2.4 h each on 32 vCPUs (Intel Xeon).", "Together these used 165 vCPU-hours.", "Of these, the runs added for the analysis of the shells (methods run: r²SCAN+rVV10) used 77 vCPU-hours.", "Of these, the runs added for the analysis of the band edges (methods run: r²SCAN+rVV10) used 88 vCPU-hours.", "A calculation may also rest on runs that weren't added for it."]}}